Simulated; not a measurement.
{"formula": "Cs2Hg2PdCl8", "space_group": "C2/m", "property": "spin–orbit splittings at the band edges", "method": {"name": "r²SCAN with spin–orbit coupling", "program": "dft", "known_error": "In our tests on 11 semiconductors with no atom heavier than tellurium, r²SCAN's split-off energies were typically 5% under the measured ones (in Carrier and Wei, arXiv:cond-mat/0403409), while its gaps are usually too narrow, and its spin splittings have had only one test against measurement (Sakano et al., arXiv:1205.3005)."}, "notes": ["The bands, and so the gap, were made self-consistent with spin–orbit coupling, with no atom moved.", "The crystal has an inversion, which with time reversal keeps every level twofold, so no band's spins are split.", "Coordinates of k are in the reciprocal axes of the conventional cell.", "The remaining notes are on the crystal's structure and ground state.", "In our tests on compounds of Rh, Ir, Pd, Pt or Au with oxygen or a halogen, the gap in r²SCAN+rVV10 was typically 30 to 50% narrower than HSE06's, which may itself be too wide."], "values": {"r²SCAN_gap_without_the_coupling_eV": 2.08, "r²SCAN_gap_with_the_coupling_eV": 2.0, "valence_top_at": "zone-boundary point k = (0.5, 0.5, 0)", "conduction_bottom_at": "near k = (0.02, 0.48, 0.46)", "valence_spin_splitting_meV": 0, "valence_spin_splitting_coefficient_α_eV_Å": 0, "conduction_spin_splitting_meV": 0, "conduction_spin_splitting_coefficient_α_eV_Å": 0}, "structure": {"cell": {"a": 11.91, "b": 6.831, "c": 9.917, "beta": 111.79}, "sites": [["Cs", "4i", 0.39, 0, 0.1705], ["Hg", "4i", 0.1303, 0, 0.4008], ["Pd", "2a", 0, 0, 0], ["Cl", "4i", 0.0823, 0, 0.692], ["Cl", "4i", 0.3418, 0, 0.5085], ["Cl", "8j", 0.1275, 0.2375, 0.1434]], "relaxed_in": "r²SCAN+rVV10", "starting_structure": "a calculated one, made by putting other elements into a structure from the Materials Project or the Crystallography Open Database and relaxing it with the learned potential PET-OMat"}, "ground_state": {"method": "r²SCAN+rVV10", "program": "dft", "energy_above_hull_meV_per_atom": 0, "magnetic_order": "none"}, "notes_on_the_results": {"notes": ["Without the coupling, the valence edge at the zone-boundary point k = (0.5, 0.5, 0) has three levels within 160 meV. With it, the second pair of levels there lies 116 meV lower than the first, and the third 302 meV lower. The closest fit to one threefold level has a split-off energy of 216 meV. That doesn't count as a value, since without the coupling another level lies only 96 meV beyond them, and may be among those pairs.", "Without the coupling, the conduction edge isn't a threefold level that lies clear of the other bands, so it gets no split-off energy."]}, "run_times": {"this_property": ["r²SCAN single point, 2 runs (13 atoms): 15 s (30 k-points) and 29 s (98 k-points) on 4 vCPUs (Intel Xeon).", "r²SCAN single point with band energies, 2 runs (13 atoms, 30 k-points): 12 s (bands at 74 k-points) and 12 s (bands at 39 k-points) on 16 vCPUs (Intel Xeon).", "r²SCAN single point with band energies (13 atoms, 30 k-points, bands at 15 k-points): 18 s on 4 vCPUs (Intel Xeon).", "r²SCAN+SOC single point with band energies (13 atoms, 30 k-points, with a search for the band edges over many further k-points): 14 s on 16 vCPUs (AMD EPYC).", "Together these used 14 vCPU-minutes."]}}